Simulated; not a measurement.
{"property": "core-level binding energies and their shifts (XPS)", "surface": "bare NiSi(010), in the setting Pnma, whose b is the shortest axis", "species": "CpH (cyclopentadiene), adsorbed whole. 2 of its C are each bonded to 1 Si of the surface; 1 of its C is bonded to 1 Ni of the surface.", "structure_from": "r²SCAN+rVV10 in our DFT code relaxed it, after a search with a learned potential. It's the lowest structure found in which the adsorbate stays whole, and its reactions, which may lead lower, weren't searched for. In that functional it lies at -2.65 eV from the clean slab and the free adsorbate.", "series": ["Core levels after adsorption of CpH on bare silicides and aluminides, changing the compound"], "slab": "The slab was cut from the bulk crystal, with 5 atomic layers. The lowest 2 are held at the bulk's places. Here its cell has 40 Ni, 40 Si, 5 C and 6 H in all, on 1.13 nm², which makes 0.89 of the added species per nm². This five-layer slab takes a (1×2) distortion of up to 0.5 Å, which is calculated and not a measured one, and an adsorbate can change it. The clean face is metastable, as a rearranged form of a slab of 80 atoms lies about 0.1 eV lower in r²SCAN+rVV10.", "definition": "A binding energy is the energy that takes one electron out of that atom's core shell, with the other electrons relaxed and the nuclei held, as in the main line of an X-ray photoelectron spectrum (XPS). It counts from the Fermi level. For a shift from a gas, the clean face's work function is added. A shift is this line less the other, so that a positive one is a higher binding energy. Its initial-state part is the change in the depth of the shell's Kohn–Sham level without a hole, and its final-state part is the rest, which is negative where the hole is better screened. Satellites, multiplets and vibrations are left out.", "method": "Plane-wave PAW DFT in VASP 6.6.1, in r²SCAN, RPBE and PBEsol, all on that one structure, with a cutoff of 450 eV, real-space projectors, Gaussian smearing of 0.15 eV, a shifted 3×3 mesh, and the Coulomb kernel cut off across the vacuum. The PAW files are Ni, Si_GW, C and H. Each energy is the difference of two self-consistent total energies, with and without the hole (ΔSCF). The hole is spherical and has no spin, and the rest of the core is frozen. The runs have no spin. The electron goes to the Fermi level. Our own classical correction, for a charge and its mirror image with the calculated dipole, takes out the repulsion of the hole's periodic images. Charges are Bader's, from critic2, and count the hole's own. They're only a rough guide to a shift, since a hole makes its atom's basin swell, and the border between two atoms of one element moves easily. So a species' gain of Bader electrons overstates what the hole draws from the slab, most of all where its atom is bonded to the surface. A bond here is a distance within about 0.4 Å of the sum of two covalent radii.", "scale": "The calculation gives only differences, so each functional is made to match one measured line of each element, which no shift depends on: C 1s at 290.84 eV in CH4 gas (as given by Wang and Chong, 2025); Ni 2p3/2 at 852.8 eV from the Fermi level in NiAl (as given by Hsu et al., 1988); Si 2p3/2 at 107.1 eV in SiH4 gas (our estimate from the 107.3 eV that Ozaki et al., 2016 give for Si 2p, which we take for the doublet's centre).", "known_errors": "Our lab check was on faces of metals, clean and with atoms or small molecules. r²SCAN missed 19 measured shifts of the substrate's own top atoms by 0.07 eV on average, or 20% of their mean size (RPBE by 0.06 eV and PBEsol by 0.06 eV), and by 0.1 at most, and had the right sign in 15 of the 15 of 0.2 eV or more. It missed 34 binding energies by 0.20 eV on average, or 0.05% (RPBE by 0.26 eV and PBEsol by 0.27 eV), and by 0.7 at most. In a change of those from one species or surface to another it missed by 0.29 eV, or 23% of the changes' mean size. That met our own marks. It had no case like this one, with such a species on this sort of substrate, so these values' errors may be larger. The scale of Ni is set in a metallic crystal, and carries over to other materials less well. On such scales r²SCAN's binding energies of gases were off from measurements by -0.1 to +0.1 eV for Sn, -1.2 to -0.3 eV for Ti, -1.1 to -0.3 eV for Cr, +0.3 to +0.4 eV for Fe and +0.2 to +0.9 eV for Co (at most 0.3%), and no other element was tested. A distance between such a line and another element's has that error too, and shifts between like compounds should be surer. On the molecules by which we chose the PAW files, r²SCAN's shifts differed on average from those of all-electron PySCF, whose whole core relaxes, by 0.05 eV for C (1%; 10 molecules; 0.03 eV in the final-state part alone), 0.08 eV for Ni (8%; 3 molecules; 0.23 eV in the final-state part alone) and 0.18 eV for Si (7%; 6 molecules; 0.11 eV in the final-state part alone). In tests on Al, Cu or Ru, a line moved by 0.02 eV on average and 0.07 at most with the holes twice as far apart, at the same coverage (6 holes, in PBEsol); by 0.01 eV on average and 0.02 at most with a finer k-mesh (6 holes, in PBEsol); by 0.04 eV on average and 0.14 at most with a cutoff of 600 eV and exact projectors (6 holes, in r²SCAN). At the top of a tall species the holes' distance moved one by 0.11 eV. No thicker slab of a metal was tested. No shift of a surface species from a free molecule was checked against measurements, and such a one also has the error of the face's vacuum level. The lines are for this coverage, and include the field of the species in the other cells. In three PBEsol tests outside metals, a quarter of the coverage moved a line by 0.14 to 0.37 eV, or 14 to 27% of the species' change to the vacuum level. A line also depends on its structure: bonds 0.02 Å shorter moved one molecule's Hf 4f by 0.22 eV.", "substrate": {"about": "Its own lines are of a hole in a supercell of 96 atoms of the bulk crystal, at the slab's calculated lattice. The scales' crystals have lattices of their own, so even a pure metal's line can differ a little from the one that sets its scale.", "binding_energy_eV": {"Ni 2p3/2": {"r²SCAN": 853.74, "RPBE": 853.68, "PBEsol": 853.66}, "Si 2p3/2": {"r²SCAN": 99.57, "RPBE": 99.68, "PBEsol": 99.77}}, "clean_face's_work_function_eV": {"r²SCAN": 4.72, "RPBE": 4.54, "PBEsol": 4.73}, "work_function_with_the_species_in_r²SCAN_eV": 4.19}, "lines": [{"line": "C 1s", "atom": "C1", "which_is": "C in CpH, bonded to H and 2 C, and to Si of the surface", "atoms_like_it_with_itself": 2, "bond_lengths_ang": {"H": [1.09], "C": [1.52, 1.53], "surface Si": [1.91]}, "height_over_the_clean_face's_outermost_heavy_atom_ang": 1.9, "binding_energy_eV": {"r²SCAN": 283.99, "RPBE": 284.04, "PBEsol": 284.12}, "shifts": [{"from": "free CpH's C bonded to H and 2 C (the mean of 2 such atoms, at 290.01 eV in r²SCAN)", "eV": {"r²SCAN": -1.29, "RPBE": -1.39, "PBEsol": -1.29}, "initial-state_part_in_r²SCAN_eV": 1.03, "final-state_part_in_r²SCAN_eV": -2.32}], "in_r²SCAN": {"bader_charge_without_and_with_the_hole_e": [-0.66, -1.32], "species'_gain_of_bader_electrons_with_the_hole": 0.54, "range_of_the_like_atoms'_initial-state_shifts_from_this_one_eV": [0.0, 0.15], "correction_for_the_hole's_images_already_included_eV": -0.02}}, {"line": "C 1s", "atom": "C2", "which_is": "C in CpH, bonded to H and 2 C, and to Ni of the surface", "atoms_like_it_with_itself": 1, "bond_lengths_ang": {"H": [1.08], "C": [1.36, 1.52], "surface Ni": [2.31]}, "height_over_the_clean_face's_outermost_heavy_atom_ang": 2.2, "binding_energy_eV": {"r²SCAN": 284.27, "RPBE": 284.27, "PBEsol": 284.36}, "shifts": [{"from": "free CpH's C bonded to H and 2 C (the one at 290.32 eV in r²SCAN, 1.35 and 1.46 Å from its heavy neighbours)", "eV": {"r²SCAN": -1.33, "RPBE": -1.45, "PBEsol": -1.32}, "initial-state_part_in_r²SCAN_eV": 1.53, "final-state_part_in_r²SCAN_eV": -2.86}], "in_r²SCAN": {"bader_charge_without_and_with_the_hole_e": [-0.2, -1.27], "species'_gain_of_bader_electrons_with_the_hole": 0.66, "correction_for_the_hole's_images_already_included_eV": -0.02}}, {"line": "C 1s", "atom": "C3", "which_is": "C in CpH, bonded to H and 2 C", "atoms_like_it_with_itself": 1, "bond_lengths_ang": {"H": [1.08], "C": [1.36, 1.5]}, "height_over_the_clean_face's_outermost_heavy_atom_ang": 2.1, "binding_energy_eV": {"r²SCAN": 284.01, "RPBE": 283.99, "PBEsol": 284.11}, "shifts": [{"from": "free CpH's C bonded to H and 2 C (the one at 290.32 eV in r²SCAN, 1.35 and 1.46 Å from its heavy neighbours)", "eV": {"r²SCAN": -1.59, "RPBE": -1.72, "PBEsol": -1.57}, "initial-state_part_in_r²SCAN_eV": 1.58, "final-state_part_in_r²SCAN_eV": -3.17}], "in_r²SCAN": {"bader_charge_without_and_with_the_hole_e": [-0.09, -1.21], "species'_gain_of_bader_electrons_with_the_hole": 0.7, "correction_for_the_hole's_images_already_included_eV": -0.01}}, {"line": "C 1s", "atom": "C4", "which_is": "C in CpH, bonded to 2 H and 2 C", "atoms_like_it_with_itself": 1, "bond_lengths_ang": {"H": [1.1, 1.1], "C": [1.53, 1.55]}, "height_over_the_clean_face's_outermost_heavy_atom_ang": 2.3, "binding_energy_eV": {"r²SCAN": 284.46, "RPBE": 284.49, "PBEsol": 284.51}, "shifts": [{"from": "free CpH's C bonded to 2 H and 2 C", "eV": {"r²SCAN": -1.76, "RPBE": -1.87, "PBEsol": -1.77}, "initial-state_part_in_r²SCAN_eV": 0.81, "final-state_part_in_r²SCAN_eV": -2.57}], "in_r²SCAN": {"bader_charge_without_and_with_the_hole_e": [0.02, -1.05], "species'_gain_of_bader_electrons_with_the_hole": 0.5, "correction_for_the_hole's_images_already_included_eV": -0.04}}, {"line": "Ni 2p3/2", "atom": "Ni5", "which_is": "surface Ni bonded to 4 Si, and to C of the species", "atoms_like_it_with_itself": 1, "bond_lengths_ang": {"Si": [2.25, 2.27, 2.28, 2.37], "species C": [2.31]}, "height_over_the_clean_face's_outermost_heavy_atom_ang": 0.1, "binding_energy_eV": {"r²SCAN": 852.92, "RPBE": 852.88, "PBEsol": 852.88}, "shifts": [{"from": "the substrate's own line", "eV": {"r²SCAN": -0.82, "RPBE": -0.8, "PBEsol": -0.78}, "initial-state_part_in_r²SCAN_eV": -0.81, "final-state_part_in_r²SCAN_eV": -0.01}], "in_r²SCAN": {"bader_charge_without_and_with_the_hole_e": [-0.4, -0.01], "correction_for_the_hole's_images_already_included_eV": 0.0}}, {"line": "Si 2p3/2", "atom": "Si6", "which_is": "surface Si bonded to 4 Ni and Si, and to C of the species", "atoms_like_it_with_itself": 2, "bond_lengths_ang": {"Ni": [2.28, 2.37, 2.39, 2.4], "Si": [2.45], "species C": [1.91]}, "height_over_the_clean_face's_outermost_heavy_atom_ang": 0.1, "binding_energy_eV": {"r²SCAN": 99.26, "RPBE": 99.36, "PBEsol": 99.46}, "shifts": [{"from": "the substrate's own line", "eV": {"r²SCAN": -0.31, "RPBE": -0.32, "PBEsol": -0.3}, "initial-state_part_in_r²SCAN_eV": -0.4, "final-state_part_in_r²SCAN_eV": 0.09}], "in_r²SCAN": {"bader_charge_without_and_with_the_hole_e": [0.96, 0.01], "correction_for_the_hole's_images_already_included_eV": 0.0}}], "agreement_of_the_functionals": {"shifts_whose_sign_they_agree_on": 6, "shifts_whose_sign_they_disagree_on": 0, "their_mean_span": "0.09 eV, or 8% of the shifts' mean size"}, "clean_face's_top_atoms'_binding_energies_in_r²SCAN_eV": ["Si bonded to 4 Ni and Si, 0.0 Å deep: 98.99", "Ni bonded to 4 Si, 0.0 Å deep: 852.90", "Si bonded to 5 Ni, 0.0 Å deep: 99.49", "Ni bonded to 5 Si, 0.1 Å deep: 852.82", "Ni bonded to 6 Si, 1.4 Å deep: 853.49", "Si bonded to 6 Ni and Si, 1.7 Å deep: 99.35", "Ni bonded to 6 Si, 2.0 Å deep: 853.55"], "structure": {"about": "In Å, with z along the outward normal. The atoms with lines are numbered, and the rest of the species and the slab's nearest atoms follow.", "cell_ang": [[10.179, 0.0, 0.0], [0.0, 11.095, 0.0], [0.0, 0.0, 20.0]], "atoms": ["C1 0.00 0.00 0.00", "C2 -1.15 -0.96 0.24", "C3 -2.33 -0.27 0.15", "C4 -0.61 1.36 0.34", "Ni5 -1.68 -1.86 -1.82", "Si6 0.09 -0.42 -1.86", "C -2.11 1.20 -0.03", "H -1.04 -1.98 0.56", "H 0.92 -0.24 0.53", "H -0.52 1.55 1.41", "H -0.13 2.19 -0.18", "H -2.76 1.76 0.65", "H -3.31 -0.71 0.32", "Si -2.53 1.99 -1.76", "Si -0.74 -2.90 -3.57", "Si -3.13 -1.11 -3.39", "Ni 0.99 1.15 -3.39", "Si -2.39 -4.12 -1.95", "Ni 0.90 -2.66 -2.08", "Ni -1.53 0.50 -3.38", "Si 1.89 -1.07 -3.39", "Ni 0.84 3.57 -1.99", "Ni -4.20 -2.68 -2.04", "Si -5.08 -0.52 -1.97", "Ni -1.67 4.28 -2.05", "Si 2.57 2.19 -1.97", "Si -0.70 2.69 -3.37", "Si 0.05 -0.01 -5.15", "Ni -1.63 -1.52 -5.20", "Ni -4.20 3.55 -1.96"]}, "run_times": ["the ground state of a slab in VASP, in PBEsol and then RPBE and then r²SCAN (91 atoms): 1,658 s on 16 vCPUs (AMD EPYC).", "a core hole of a slab in VASP, in PBEsol and then RPBE and then r²SCAN, 6 runs (91 atoms): 1,155 to 2,098 s each on 16 vCPUs (AMD EPYC, Intel Xeon)."]}